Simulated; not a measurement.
{"formula": "CaFeO3", "space_group": "Pnma", "property": "band gap", "method": {"name": "HSE06, without phonons or spin–orbit coupling", "program": "dft", "known_error": "In our tests HSE06 and r²SCAN disagreed on which magnets are half-metals, as on Co₂MnSi and Co₂FeSi, and we have no test of one spin's gap against measurement."}, "notes": ["HSE06 exaggerates a metal's splitting of the spins, and can make a half-metal of one that really has no such gap, or no moments.", "The calculation keeps the crystal's symmetry, so it could miss a gap that needs orbitals or charges to order, or atoms to pair.", "The remaining notes are on the crystal's structure and ground state.", "The measured crystal that matches it was made under high pressure, and may be only metastable at normal pressure.", "r²SCAN+U can choose the wrong magnetic order, or give one to a crystal that really has none."], "caution": "The crystal's structure or ground state is in some doubt; see the notes after the results.", "values": {"band_gap_eV": 0.0, "gap_of_one_spin_eV": 2.51, "sizes_of_the_largest_moments_within_atomic_spheres_μB": {"Fe": 3.52}}, "measured": ["Measured: ordered moment 3.5 μB (for Fe, the larger of two Fe moments, in a spiral model, at 15 K, by neutron diffraction, on a powder)."], "structure": {"cell": {"a": 5.363, "b": 7.522, "c": 5.313}, "sites": [["Ca", "4c", 0.0399, 0.25, 0.4922], ["Fe", "4a", 0, 0, 0], ["O", "4c", 0.4864, 0.25, 0.5696], ["O", "8d", 0.2129, 0.5365, 0.7128]], "relaxed_in": "r²SCAN+U (U = 2.5 eV on Fe)", "starting_structure": "a measured one from the Crystallography Open Database"}, "ground_state": {"method": "r²SCAN+U", "program": "dft", "energy_above_hull_meV_per_atom": 0, "band_gap_eV": 0.0, "magnetic_order": "ferromagnetic"}, "notes_on_the_results": {"notes": ["The valence and conduction bands overlap, by at least 0.58 eV.", "It is a half-metal in HSE06: the minority spin has a gap of 2.51 eV, with the Fermi level about 1.4 eV above the gap's lower edge.", "In r²SCAN+U it is a half-metal too.", "The remaining notes are on the crystal's structure and ground state.", "The crystal comes out as a metal with its U, which suits insulators: a U favours moments, and an order of charges or orbitals that would open a gap can be missed."]}, "run_times": {"this_property": ["HSE06 single point with band energies, 2 runs (20 atoms, 64 k-points, bands at 9 k-points, spin-polarised): 7.2 min each on 16 vCPUs (AMD EPYC).", "PBEsol+U single point, 6 runs (20 atoms, 18 k-points, spin-polarised): 5 to 8 s each on 4 vCPUs (AMD EPYC), summing to 40 s.", "PBEsol+U search for the lowest filling of the orbitals (20 atoms, 18 k-points, spin-polarised, light settings): 47 s on 4 vCPUs (AMD EPYC).", "Together these used 4.0 vCPU-hours."]}}